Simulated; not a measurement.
{"formula": "NaNbO2F2", "space_group": "P2_1/c", "property": "Seebeck coefficient against doping and temperature", "of": {"carriers": "electrons"}, "method": {"name": "Boltzmann equation at a constant relaxation time, on HSE06's bands with spin–orbit coupling, as our own script fitted them to its levels and r²SCAN's", "program": "The DFT code and BoltzTraP2 26.3.1", "known_error": "In our only tests with gaps over 1 eV in r²SCAN, on three oxides and TiCoSb, whose gaps reach 2.2 eV, it fell short of all 14 measured coefficients, typically by a third."}, "notes": ["BoltzTraP2 interpolated the bands from 244 k-points that symmetry leaves distinct, and misses further points near the edges by about 1 meV.", "Each mass is that of one parabolic band with as many electrons and the same conductivity or Seebeck coefficient.", "While one sign of carrier conducts, the coefficient depends on how the relaxation time changes with energy, and not on its length. The second set of values has scattering in proportion to the density of states, which in doped crystals missed measurements by more, nearly always falling short, and sometimes had the wrong sign.", "Doping only moves the Fermi level in the static crystal's bands, which is crude at 10²¹ per cm³. Phonon drag and polarons are left out, and whether the crystal can be so doped or so heated isn't calculated.", "The remaining notes are on the crystal's structure and ground state.", "In a wide-gap oxide of Ti, V, Nb, Ta, Mo or W, the gap in r²SCAN is typically 0 to 15% below the measured edge of absorption, by our tests."], "caution": "Some of these results are doubtful; see the notes after them.", "structure": {"cell": {"a": 7.939, "b": 5.383, "c": 7.599, "beta": 101.64}, "sites": [["Na", "4e", 0.1444, 0.2239, 0.3748], ["Nb", "4e", 0.3447, 0.7309, 0.1789], ["O", "4e", 0.3224, 0.648, 0.9435], ["O", "4e", 0.4549, 0.0671, 0.7906], ["F", "4e", 0.1198, 0.5576, 0.1886], ["F", "4e", 0.1903, 0.0267, 0.1176]], "relaxed_in": "r²SCAN", "starting_structure": "a calculated one from the Materials Project"}, "values": {"net_doping_per_cm3": [1e+18, 1e+19, 1e+20, 1e+21], "seebeck_coefficient_microvolt_per_K": {"300 K": [-737, -538, -340, -140], "600 K": [-784, -586, -387, -187], "900 K": [-814, -615, -417, -217]}, "seebeck_coefficient_with_scattering_by_density_of_states_microvolt_per_K": {"300 K": [-734, -536, -340, -154], "600 K": [-786, -588, -389, -187], "900 K": [-812, -614, -415, -215]}, "seebeck_coefficient_by_axis_microvolt_per_K": {"best conducting": {"300 K": [-738, -539, -341, -139], "600 K": [-776, -577, -378, -175], "900 K": [-796, -598, -399, -197]}, "second": {"300 K": [-718, -521, -327, -208], "600 K": [-969, -771, -574, -378], "900 K": [-968, -770, -570, -361]}, "third": {"300 K": [-667, -469, -271, -74], "600 K": [-734, -536, -338, -148], "900 K": [-783, -585, -387, -196]}}, "conductivity_over_relaxation_time_1e18_per_ohm_m_s": {"300 K": [0.011, 0.11, 1.1, 10], "600 K": [0.0098, 0.098, 0.97, 9.5], "900 K": [0.0091, 0.09, 0.9, 8.8]}, "conductivity_over_relaxation_time_by_axis_1e18_per_ohm_m_s": {"best conducting": {"300 K": [0.031, 0.31, 3.1, 30], "600 K": [0.028, 0.28, 2.8, 27], "900 K": [0.024, 0.24, 2.4, 23]}, "second": {"300 K": [0.00061, 0.0061, 0.058, 0.44], "600 K": [0.0013, 0.013, 0.13, 1.6], "900 K": [0.0028, 0.028, 0.28, 3.3]}, "third": {"300 K": [0.00019, 0.0019, 0.018, 0.12], "600 K": [0.00011, 0.0011, 0.011, 0.084], "900 K": [8.3e-05, 0.00082, 0.0081, 0.072]}}, "fermi_level_above_the_conduction_band_bottom_eV": {"300 K": [-0.16, -0.1, -0.04, 0.03], "600 K": [-0.37, -0.25, -0.13, 0.01], "900 K": [-0.59, -0.41, -0.23, -0.03]}, "conductivity_mass_in_electron_masses": {"300 K": [2.7, 2.7, 2.7, 2.7], "600 K": [2.9, 2.9, 2.9, 3.0], "900 K": [3.1, 3.1, 3.1, 3.2]}, "seebeck_mass_in_electron_masses": {"300 K": [6.6, 6.6, 6.5, 5.5], "600 K": [4.8, 4.8, 4.7, 4.3], "900 K": [4.0, 4.0, 3.9, 3.7]}, "highest_power_factor_over_relaxation_time_1e10_W_per_m_K2_s": {"300 K": 21, "600 K": 33, "900 K": 41}, "doping_at_that_power_factor_per_cm3": {"300 K": 7e+20, "600 K": 1e+21, "900 K": 1e+21}, "seebeck_coefficient_at_that_power_factor_microvolt_per_K": {"300 K": -177, "600 K": -187, "900 K": -217}, "gap_of_these_bands_eV": 4.98}, "ground_state": {"method": "r²SCAN", "program": "dft", "energy_above_hull_meV_per_atom": 0, "magnetic_order": "none"}, "notes_on_the_results": {"notes": ["The bands are r²SCAN's, corrected by a fit to HSE06's own levels at 36 k-points. Near the edges the fit misses a point that is left out of it by about 2 meV, on average.", "The bands have a gap of 4.98 eV, against a gap of 3.90 eV in r²SCAN with spin–orbit coupling.", "Within 0.3 eV of their bottom, the conduction bands have minima at the zone-boundary point k = (0.5, 0, 0) (one valley) and at Γ (one valley, 0.16 eV higher). Here k is in the reciprocal axes of the conventional cell. Valleys with a barrier of under 15 meV between them count as one.", "The values without an axis are for grains of all orientations side by side. In so low a symmetry the axes are the conductivity's principal ones, which are found anew at each doping and temperature. It can conduct under 5% as well along the second and along the third as it does at best, so the coefficient there is of little use.", "The highest power factor is sought among the dopings of 10¹⁷ to 10²¹ per cm³ that give the coefficient the carriers' own sign, and leave the Fermi level within 0.5 eV of the gap. At 600 and 900 K it is still rising at one of those limits."]}, "run_times": {"this_property": ["r²SCAN+SOC single point with band energies, 7 runs (24 atoms, 32 k-points): from 10 s (bands at 6 k-points) to 74 s (bands at 76 k-points) on 16 vCPUs, summing to 3.3 min.", "Gaussian-process model of a hybrid's correction to the bands, 3 runs: 2 to 3 s each on 4 vCPUs (AMD EPYC), summing to 7 s.", "HSE06+SOC single point with band energies, 3 runs (24 atoms, 12 k-points, light settings): from 79 s (bands at 12 k-points) to 2.1 min (bands at 9 k-points) on 32 vCPUs, summing to 4.8 min.", "BoltzTraP2, band interpolation and Boltzmann transport (24 atoms, 17 bands, 244 irreducible k-points): 7 s on 4 vCPUs (AMD EPYC).", "BoltzTraP2, band interpolation and search for valleys (24 atoms, 17 bands, 244 irreducible k-points): 4 s on 4 vCPUs (AMD EPYC).", "Together these used 3.5 vCPU-hours."]}}